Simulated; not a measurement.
{"capacitor": "A film of wurtzite Al₀.₆₇Sc₀.₃₃N (0001), 8 cation planes thick, at the polar bulk's lattice, on Mo(110) and under Al(111)", "model": "It's a periodic stack at 0 K, which starts as one domain with abrupt, coherent interfaces, though the search may move their outermost anions. The two electrodes' slabs touch across the cell's boundary, which shorts the capacitor. The cell's area is 82.9 Å², each plane has 9 of the film's cations, and the electrodes are strained onto it. The alloy is one ordered arrangement, with the same composition in every layer, and its rarer cations in zigzag chains of neighbours across the film, so its gap can differ from a random alloy's. Unless a change is named, the film starts stoichiometric, in whole bilayers. Polarisation is counted from the flat, layered form's, so it points to the metal-polar face.", "method": "Plane-wave PAW DFT in VASP 6.6.1 at 520 eV, with 3 irreducible k-points, Gaussian smearing of 0.15 eV and no spin. For each face the learned potential PET-MAD proposed structures, from a basin-hopping search of the registry and the outermost atoms' places, at one orientation of the electrode. Where it found several low ones, they were ranked by three DFT steps each, in a film of 6 cation planes whose middle was held as in the bulk. PET-MAD alone chose the two electrodes' registry on each other. The whole stack's atoms and its third cell vector were then relaxed in r²SCAN+rVV10, with PET-MAD proposing the steps. Every other method is a single point on that structure. A barrier is the distance from the Fermi level to the film's band edge, extrapolated to its outermost cations along the straight line of the electrostatic potential at its middle's atoms, whose slope is the field. In a polar (001) fluorite that line is fitted with a tail from each face, which falls to 31% a plane, so its field is the one that the middle would have without the faces' distortions. r²SCAN+rVV10's edges are those of a crystal that repeats the film's middle, on a Γ-centred mesh and without spin–orbit coupling. Each other method's edges are those, moved by its difference from r²SCAN+rVV10 in the bulk. r²SCAN+rVV10, PBEsol, LDA and RPBE, whose gaps are too small, are each self-consistent in the whole stack, as is TASK, whose gap is wider. The values with HSE06's edges keep r²SCAN+rVV10's potential and Fermi level in the stack. The polarisation is the Berry phase of the crystal that repeats the middle, and the displacement field adds the electrons' response to the film's field, by PBEsol's optical permittivity. A layer's offset is null where it lacks a fifth or more of the bulk's anions. A contact is a pair within 1.2 times the sum of its covalent radii, and isn't a bond where anions lie between two metals.", "known_errors": "These ideal interfaces miss our marks against measured ones, which are rough, oxidised and full of defects. Our 52 barriers with HSE06's edges are a mean of 0.6 eV (28%) off, counting three that we couldn't calculate as wholly wrong, and their changes between electrodes 0.47 eV (94%), with 71% of signs right. In GaN the Fermi level always came out too near the valence band, by up to 1.2 eV. In our own tests, HSE06 in the whole stack differed from its edges alone by a mean of 0.15 eV, and by up to 0.7 (25%). An electrode twice as thick moved two stacks' barriers by up to 0.07 eV (3%), and Quantum ESPRESSO matched VASP's PBEsol barriers to a mean of 0.01 eV (under 1%). The barriers' changes on switching also miss our mark. Eight are a mean of 0.7 eV (130%) from measured ones, which is worse than guessing no change. SrRuO₃'s screening length on BaTiO₃ is 2.1 and 3.4 times two measured ones. An electrode twice as thick moved two stacks' changes by 0.05 eV (14 and 10%). The four built-in voltages that we checked against measurements were a mean of 1.3 V (about 190%) off, and two had the wrong sign. These energies have no measured values to be checked against. Faces of nearly the same energy can have very different barriers, and the search can miss a lower one. Between HfO₂, Hf₀.₅Zr₀.₅O₂ and ZrO₂ on one electrode, beyond the usual shift between those films, 30% of the barriers differed by over 0.25 eV (14% of their mean), and the worst by 2.5 eV, which can reverse the change on switching. So such a difference may come from the face that was found, and not from the film or electrode.", "numerical_checks": {"polarised_upwards": "The relaxation took 8 DFT points, and left a largest force of 0.023 eV/Å. A single point with spin ended with no moment over 0.05 µB. A finer k-mesh moves PBEsol's barriers by up to 0.011 eV (0.4% of its gap), and the voltage across the film from 0.043 to 0.051 V (by 17%).", "polarised_downwards": "The relaxation took 7 DFT points, and left a largest force of 0.017 eV/Å. A single point with spin ended with no moment over 0.05 µB. A finer k-mesh moves PBEsol's barriers by up to 0.005 eV (0.2% of its gap), and the voltage across the film from -0.422 to -0.416 V (by 1%)."}, "the_film's_bulk": {"lattice": "stress-free", "atoms_in_its_cell": 12, "that_cell's_r²SCAN+rVV10_edges_A": [5.636, 5.657, 4.96], "angles_deg": [90.0, 90.0, 119.9], "gaps_eV": {"r²SCAN+rVV10": 3.28, "PBEsol": 2.8, "LDA": 2.75, "RPBE": 2.94, "TASK": 3.93, "HSE06": 4.2}, "the_polar_phase's_r²SCAN+rVV10_polarisation_across_the_film_uC_per_cm2": 106.3, "its_PBEsol_optical_permittivity": 5.7}, "the_bottom_electrode": {"crystal": "bcc Mo", "face": "Mo(110)", "r²SCAN+rVV10_bulk_a_b_c_A": [3.14, 3.14, 3.14], "principal_strains_to_fit_the_film_percent": [3.6, -4.3], "atomic_planes": 5, "atoms_in_its_first_plane": {"Mo": 12}}, "the_top_electrode": {"crystal": "fcc Al", "face": "Al(111)", "r²SCAN+rVV10_bulk_a_b_c_A": [3.984, 3.984, 3.984], "principal_strains_to_fit_the_film_percent": [0.5, 0.0], "atomic_planes": 5, "atoms_in_its_first_plane": {"Al": 12}}, "on_switching": {"about": "Each polarity has its own lowest interfaces, so these include any change in their bonding or registry, which a real electrode may not follow. The effective screening length is ε₀ times the barrier's change over the displacement field's, and is negative where that bonding outweighs the imperfect screening.", "the_bottom_electrode": {"electron_barrier_with_the_polarisation_pointing_away_less_towards_it_eV": {"r²SCAN+rVV10": -0.44, "PBEsol": -0.41, "LDA": -0.39, "RPBE": -0.42, "TASK": -0.46, "the_methods_agree_in_sign": "yes", "PBEsol_on_a_finer_k-mesh": -0.41}, "r²SCAN+rVV10_effective_screening_length_A": -0.018}, "the_top_electrode": {"electron_barrier_with_the_polarisation_pointing_away_less_towards_it_eV": {"r²SCAN+rVV10": -0.09, "PBEsol": -0.05, "LDA": -0.04, "RPBE": -0.06, "TASK": -0.16, "the_methods_agree_in_sign": "too close to tell", "PBEsol_on_a_finer_k-mesh": -0.06}, "r²SCAN+rVV10_effective_screening_length_A": -0.004}, "built-in_voltage_as_the_top's_electron_barrier_less_the_bottom's_interpolated_to_no_displacement_field_V": {"r²SCAN+rVV10": -0.18, "PBEsol": -0.19, "LDA": -0.2, "RPBE": -0.17, "TASK": -0.17, "the_methods_agree_in_sign": "yes"}, "mean_of_the_two_electron_barriers_upwards_less_downwards_eV": {"r²SCAN+rVV10": -0.17, "PBEsol": -0.18, "LDA": -0.18, "RPBE": -0.18, "TASK": -0.15, "the_methods_agree_in_sign": "yes"}, "energy_polarised_upwards_less_downwards_J_per_m2": {"r²SCAN+rVV10": 0.2, "PBEsol": 0.12, "LDA": 0.1, "RPBE": 0.31, "the_methods_agree_in_sign": "yes", "PBEsol_on_a_finer_k-mesh": 0.11}, "r²SCAN+rVV10_voltage_on_the_top_electrode_that_would_make_both_equally_stable_to_first_order_V": -0.09}, "polarised_upwards": {"outcome": "It stays polar, with 101% of the bulk's polarisation across its middle.", "between_the_outermost_cation_planes_A": 17.39, "barriers_at_the_bottom_and_top_eV": {"HSE06's edges on r²SCAN+rVV10's line-up": {"for_electrons": [1.36, 1.44], "for_holes": [2.86, 2.78]}, "r²SCAN+rVV10": {"for_electrons": [1.02, 1.1], "for_holes": [2.28, 2.2]}, "PBEsol": {"for_electrons": [0.78, 0.83], "for_holes": [2.03, 1.99]}, "LDA": {"for_electrons": [0.75, 0.76], "for_holes": [2.02, 2.01]}, "RPBE": {"for_electrons": [0.88, 0.95], "for_holes": [2.08, 2.01]}, "TASK": {"for_electrons": [1.35, 1.49], "for_holes": [2.59, 2.45]}, "PBEsol_on_a_finer_k-mesh": {"for_electrons": [0.79, 0.84], "for_holes": [2.03, 1.98]}}, "upward_field_in_the_film_MV_per_cm": {"r²SCAN+rVV10": 0.5, "PBEsol": 0.2, "LDA": 0.1, "RPBE": 0.4, "TASK": 0.8}, "r²SCAN+rVV10_in_the_middle": {"upward_polarisation_of_its_structure_at_no_field_uC_per_cm2": 107.0, "upward_displacement_field_uC_per_cm2": 107.2, "strain_across_the_film_percent": 0.2}, "r²SCAN+rVV10_cation_planes_from_the_bottom": {"height_A": [0.0, 2.47, 4.95, 7.44, 9.93, 12.41, 14.88, 17.39], "cations'_offset_above_their_layer's_anions_A": [0.53, 0.5, 0.51, 0.51, 0.51, 0.5, 0.5, 0.54], "that_offset_in_the_bulk_A": [0.5, 0.5, 0.5, 0.5, 0.5, 0.5, 0.5, 0.5], "states_at_the_Fermi_level_per_eV_and_cation": [0.042, 0.0046, 0.00059, 8.5e-05, 0.00016, 0.00076, 0.0078, 0.063], "cations'_mean_Bader_charge_e": [2.18, 2.23, 2.23, 2.23, 2.23, 2.22, 2.23, 2.05]}, "r²SCAN+rVV10_interfaces": {"bottom": {"outermost_cations_to_the_electrode's_first_plane_A": 2.55, "that_plane's_buckling_A": 0.28, "outermost_non-metals'_heights_beyond_those_cations_A": {"N": [0.18, 0.2, 0.28, 0.44, 0.64, 0.68, 0.69, 0.84, 0.86]}, "contacts_from_the_film_to_the_electrode": [{"pair": "N–Mo", "per_nm2": 19.3, "shortest_and_mean_A": [2.07, 2.33]}, {"pair": "Al–Mo", "per_nm2": 13.3, "shortest_and_mean_A": [2.66, 2.92]}, {"pair": "Sc–Mo", "per_nm2": 15.7, "shortest_and_mean_A": [2.74, 3.28]}], "Bader_charge_of_the_electrode's_nearer_half_e_per_nm2": 3.24, "outermost_non-metals'_mean_Bader_charges_e": {"N": -2.02}, "search": "PET-MAD relaxed 192 structures, and DFT tried 4. In J/m² over the chosen one they had 0.00, 0.31, 0.23, 0.30 in r²SCAN+rVV10, roughly, and 0.00, 0.25, 0.29, 0.30 on PET-MAD."}, "top": {"outermost_cations_to_the_electrode's_first_plane_A": 2.69, "that_plane's_buckling_A": 0.05, "outermost_non-metals'_heights_beyond_those_cations_A": {"N": [-0.56, -0.56, -0.56, -0.55, -0.55, -0.55, -0.53, -0.52, -0.51]}, "contacts_from_the_film_to_the_electrode": [{"pair": "Al–Al", "per_nm2": 3.6, "shortest_and_mean_A": [2.73, 2.73]}, {"pair": "Sc–Al", "per_nm2": 10.9, "shortest_and_mean_A": [3.07, 3.12]}], "Bader_charge_of_the_electrode's_nearer_half_e_per_nm2": -3.01, "outermost_non-metals'_mean_Bader_charges_e": {"N": -2.24}, "search": "PET-MAD relaxed 192 structures, and DFT tried 3. In J/m² over the chosen one they had 0.00, 0.29, 0.34 in r²SCAN+rVV10, roughly, and 0.00, 0.22, 0.31 on PET-MAD."}}, "r²SCAN+rVV10_structure": {"formula": "Sc24N72Al108Mo60", "cell_A": [[5.636, 0.0, 0.0], [-2.818, 14.715, 0.0], [-0.846, -1.586, 42.941]], "only_these_atoms_are_printed": "those from 0.7 Å inside the outermost cations' planes to 3.7 Å outside", "atoms_x_y_z_A": "Mo -0.55 10.33 -2.71; Mo 4.43 0.40 -2.66; Mo 1.83 7.60 -2.63; Mo 0.72 12.56 -2.59; Mo 3.87 5.16 -2.58; Mo 0.05 2.66 -2.54; Mo 1.67 0.11 -2.53; Mo 0.80 5.28 -2.51; Mo -1.10 7.84 -2.50; Mo 2.72 2.80 -2.48; Mo -2.29 12.56 -2.45; Mo 2.28 9.91 -2.43; N -0.92 11.62 -0.86; N 4.39 1.85 -0.84; N 1.88 12.92 -0.69; N 1.53 3.00 -0.68; N 1.69 6.64 -0.64; N -1.03 7.99 -0.44; N -0.94 4.92 -0.28; N 2.12 9.82 -0.20; N -0.84 14.67 -0.18; Sc 0.01 9.75 -0.09; Sc 5.55 0.06 -0.08; Sc 2.61 4.84 -0.03; Al 0.06 13.04 0.00; Al 2.69 1.64 0.01; Al 2.92 11.48 0.03; Al 2.82 8.08 0.04; Al -0.19 3.24 0.05; Al -0.05 6.54 0.08; N 2.87 8.01 16.83; N 0.06 12.91 16.83; N 0.05 3.11 16.84; N 2.88 1.74 16.84; N 0.06 6.64 16.84; N 2.88 11.55 16.84; N 2.65 14.70 16.87; N -0.17 9.79 16.87; N 2.65 4.89 16.88; Al -0.96 8.15 17.36; Al 1.86 13.05 17.36; Al 1.86 3.24 17.37; Al 4.68 1.62 17.39; Al 1.86 6.52 17.39; Al -0.96 11.42 17.39; Sc -0.94 14.68 17.42; Sc 1.87 9.78 17.42; Sc 4.69 4.88 17.44; Al -1.05 12.99 20.06; Al 1.77 8.06 20.07; Al 0.40 10.57 20.07; Al 0.41 0.76 20.08; Al 1.80 13.00 20.08; Al 3.23 10.51 20.08; Al 4.61 3.16 20.09; Al -1.02 8.07 20.09; Al 3.24 0.71 20.10; Al 1.82 3.18 20.11; Al 3.23 5.65 20.11; Al 0.43 5.59 20.11"}}, "polarised_downwards": {"outcome": "It stays polar, with 103% of the bulk's polarisation across its middle.", "between_the_outermost_cation_planes_A": 17.47, "barriers_at_the_bottom_and_top_eV": {"HSE06's edges on r²SCAN+rVV10's line-up": {"for_electrons": [1.8, 1.34], "for_holes": [2.52, 2.97]}, "r²SCAN+rVV10": {"for_electrons": [1.46, 1.01], "for_holes": [1.95, 2.4]}, "PBEsol": {"for_electrons": [1.2, 0.77], "for_holes": [1.72, 2.14]}, "LDA": {"for_electrons": [1.14, 0.72], "for_holes": [1.72, 2.15]}, "RPBE": {"for_electrons": [1.3, 0.89], "for_holes": [1.76, 2.18]}, "TASK": {"for_electrons": [1.81, 1.33], "for_holes": [2.23, 2.72]}, "PBEsol_on_a_finer_k-mesh": {"for_electrons": [1.2, 0.78], "for_holes": [1.72, 2.14]}}, "upward_field_in_the_film_MV_per_cm": {"r²SCAN+rVV10": -2.6, "PBEsol": -2.4, "LDA": -2.4, "RPBE": -2.4, "TASK": -2.8}, "r²SCAN+rVV10_in_the_middle": {"upward_polarisation_of_its_structure_at_no_field_uC_per_cm2": -109.8, "upward_displacement_field_uC_per_cm2": -111.1, "strain_across_the_film_percent": 0.3}, "r²SCAN+rVV10_cation_planes_from_the_bottom": {"height_A": [0.0, 2.52, 5.0, 7.49, 9.98, 12.47, 14.97, 17.47], "cations'_offset_above_their_layer's_anions_A": [-0.55, -0.52, -0.52, -0.52, -0.52, -0.53, -0.52, -0.5], "that_offset_in_the_bulk_A": [-0.5, -0.5, -0.5, -0.5, -0.5, -0.5, -0.5, -0.5], "states_at_the_Fermi_level_per_eV_and_cation": [0.053, 0.011, 0.0013, 0.00026, 9.9e-05, 0.00045, 0.0031, 0.026], "cations'_mean_Bader_charge_e": [2.04, 2.22, 2.22, 2.23, 2.22, 2.22, 2.23, 2.22]}, "r²SCAN+rVV10_interfaces": {"bottom": {"outermost_cations_to_the_electrode's_first_plane_A": 2.59, "that_plane's_buckling_A": 0.41, "outermost_non-metals'_heights_beyond_those_cations_A": {"N": [-0.65, -0.61, -0.6, -0.59, -0.57, -0.56, -0.55, -0.48, -0.33]}, "contacts_from_the_film_to_the_electrode": [{"pair": "N–Mo", "per_nm2": 1.2, "shortest_and_mean_A": [2.67, 2.67]}, {"pair": "Al–Mo", "per_nm2": 19.3, "shortest_and_mean_A": [2.75, 3.0]}, {"pair": "Sc–Mo", "per_nm2": 16.9, "shortest_and_mean_A": [2.77, 3.47]}], "Bader_charge_of_the_electrode's_nearer_half_e_per_nm2": -3.3, "outermost_non-metals'_mean_Bader_charges_e": {"N": -2.21}, "search": "PET-MAD relaxed 192 structures, and DFT tried 4. In J/m² over the chosen one they had 0.00, 0.04, 0.25, 0.27 in r²SCAN+rVV10, roughly, and 0.00, 0.20, 0.25, 0.26 on PET-MAD."}, "top": {"outermost_cations_to_the_electrode's_first_plane_A": 2.59, "that_plane's_buckling_A": 0.86, "outermost_non-metals'_heights_beyond_those_cations_A": {"N": [0.36, 0.36, 0.37, 0.57, 0.57, 0.57, 0.57, 0.58, 0.58]}, "contacts_from_the_film_to_the_electrode": [{"pair": "N–Al", "per_nm2": 10.9, "shortest_and_mean_A": [1.92, 1.94]}, {"pair": "Sc–Al", "per_nm2": 14.5, "shortest_and_mean_A": [2.93, 3.25]}], "Bader_charge_of_the_electrode's_nearer_half_e_per_nm2": 5.79, "outermost_non-metals'_mean_Bader_charges_e": {"N": -2.28}, "search": "PET-MAD relaxed 192 structures, and DFT tried 4. In J/m² over the chosen one they had 0.00, 0.17, 0.17, 0.17 in r²SCAN+rVV10, roughly, and 0.00, 0.07, 0.11, 0.11 on PET-MAD."}}, "r²SCAN+rVV10_structure": {"formula": "Sc24N72Al108Mo60", "cell_A": [[5.636, 0.0, 0.0], [-2.818, 14.715, 0.0], [-0.075, 5.38, 43.088]], "only_these_atoms_are_printed": "those from 0.7 Å inside the outermost cations' planes to 3.7 Å outside", "atoms_x_y_z_A": "Mo -1.80 9.85 -2.74; Mo 2.96 0.03 -2.73; Mo 1.08 2.48 -2.67; Mo 3.89 2.42 -2.65; Mo -0.87 4.85 -2.64; Mo 2.05 4.88 -2.61; Mo -0.77 12.29 -2.57; Mo 2.86 7.45 -2.56; Mo 0.04 7.29 -2.56; Mo 2.04 12.22 -2.56; Mo 0.96 9.82 -2.44; Mo 0.16 0.05 -2.34; Al -1.95 13.05 -0.08; Al 0.91 1.72 -0.04; Al 3.78 6.52 -0.03; Al 0.92 11.48 -0.02; Al 0.99 8.14 0.00; Al 3.72 3.31 0.01; Sc 3.73 9.85 0.03; Sc 3.62 0.01 0.04; Sc 0.87 4.89 0.08; N 0.10 0.03 0.33; N 0.20 9.80 0.48; N 2.94 4.93 0.55; N 2.78 8.02 0.56; N -0.17 12.91 0.57; N -0.08 6.69 0.59; N 2.69 1.82 0.60; N 2.69 11.62 0.61; N -0.13 3.14 0.65; Al 2.79 11.50 17.36; Al -0.02 13.04 17.37; Al -0.03 6.59 17.37; Al 2.79 1.69 17.37; Al 2.79 8.13 17.38; Al -0.03 3.23 17.38; Sc 0.04 9.82 17.67; Sc 2.85 4.91 17.67; Sc 0.04 0.01 17.68; N 3.51 0.01 17.83; N 3.50 9.82 17.83; N 0.68 4.92 17.84; N 1.07 11.68 18.04; N -1.76 12.86 18.04; N 1.04 7.96 18.04; N 3.87 3.05 18.04; N 3.87 6.76 18.05; N 1.06 1.86 18.05; Al 3.14 9.80 19.77; Al 0.33 14.70 19.78; Al 0.32 4.88 19.79; Al 1.25 12.08 19.91; Al -1.49 12.56 19.92; Al 1.23 2.25 19.93; Al 4.03 7.15 19.93; Al 4.14 2.74 19.93; Al 1.29 7.68 19.93; Al -0.04 9.87 20.60; Al 2.78 4.89 20.62; Al 5.62 0.01 20.63"}}, "notes_on_the_results": {"doubts": ["With the film polarised downwards, the top electrode's plane 1, counted from the film, rearranged, with atoms 0.4 Å (rms) from its crystal's sites."]}, "run_times": ["r²SCAN+rVV10 relaxation of the film's bulk crystal in VASP (12 atoms): 1,844 s on 32 vCPUs (AMD EPYC).", "r²SCAN+rVV10, PBEsol, LDA, RPBE, TASK band edges of the film's bulk crystal in VASP (12 atoms): 82 s on 32 vCPUs (Intel Xeon).", "HSE06 band edges of the film's bulk crystal in VASP (12 atoms): 927 s on 32 vCPUs (AMD EPYC).", "r²SCAN+rVV10 Berry phases and PBEsol optical permittivity of the film's bulk crystal in VASP (12 atoms): 672 s on 32 vCPUs (AMD EPYC).", "r²SCAN+rVV10 relaxation of an electrode's bulk crystal in VASP, 2 runs (2 to 4 atoms): 164 to 194 s each on 16 vCPUs (AMD EPYC).", "search for an interface's structure with the learned potential PET-MAD, 4 runs (132 atoms): 606 to 847 s each on 32 vCPUs (AMD EPYC).", "first relaxation of a capacitor with the learned potential PET-MAD, 15 runs (168 to 264 atoms): 17 to 31 s each on 8 vCPUs (AMD EPYC, Intel Xeon).", "r²SCAN+rVV10 relaxation of a capacitor in VASP, with steps from PET-MAD, 17 runs (168 to 264 atoms): 1,488 to 19,609 s each on 32 vCPUs (AMD EPYC, Intel Xeon).", "search for the contact between two electrodes with the learned potential PET-MAD (120 atoms): 125 s on 32 vCPUs (AMD EPYC).", "r²SCAN+rVV10 single point of a capacitor in VASP, with Bader charges by critic2, 2 runs (264 atoms): 4,198 to 4,894 s each on 32 vCPUs (AMD EPYC, Intel Xeon).", "PBEsol, LDA, RPBE single points of a capacitor in VASP, 2 runs (264 atoms): 3,294 to 3,904 s each on 32 vCPUs (AMD EPYC, Intel Xeon).", "PBEsol single point of a capacitor in VASP, 2 runs (264 atoms): 3,549 to 4,086 s each on 32 vCPUs (AMD EPYC).", "r²SCAN+rVV10 single point of a capacitor with spin in VASP, 2 runs (264 atoms): 8,453 to 8,652 s each on 32 vCPUs (AMD EPYC).", "TASK single point of a capacitor in VASP, 2 runs (264 atoms): 2,769 to 3,889 s each on 32 vCPUs (AMD EPYC, Intel Xeon).", "r²SCAN+rVV10 band edges and Berry phase of a crystal that repeats the film's middle in VASP, 2 runs (12 atoms): 73 to 109 s each on 32 vCPUs (AMD EPYC, Intel Xeon)."]}